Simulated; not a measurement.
{"material": "amorphous Si₅₆La₃₆Al₈ oxide", "nominal_atomic_percent": {"Al": 2.88, "La": 12.95, "O": 64.03, "Si": 20.14}, "how_its_cells_were_made": "The learned potential PET-MAD-S 1.6 cooled 6 melts of about 100 atoms (starting temperature 3800 to 4200 K) at 83 to 93 K/ps, with its pressure corrected to DFT's, to 45% of their starting temperature, and then to 300 K in a few ps. VASP, in r²SCAN+rVV10 without spin, then relaxed each glass's atoms and volume at 0 K. Springs kept the hot anions from pairing. So fast a quench leaves more disorder than a real glass has, and the composition may really crystallise or unmix.", "cell": "Number 4 of 6. One cell's values scatter about the glass's.", "atoms_in_the_cell": {"Al": 3, "La": 13, "O": 64, "Si": 20}, "structure": {"method": "A learned potential's quench, last relaxed in r²SCAN+rVV10 by our DFT code.", "cubic_cell_side_angstrom": 11.208, "positions_angstrom": {"Al": [[4.61, 4.35, 7.63], [10.9, 6.67, 7.72], [5.33, 2.83, 3.25]], "La": [[3.61, 1.67, 10.72], [2.26, 4.38, 4.6], [8.32, 0.05, 6.78], [5.96, 10.08, 3.58], [4.07, 8.64, 0.34], [7.14, 7.92, 6.87], [2.97, 7.94, 6.74], [1.56, 8.27, 2.83], [1.41, 0.26, 5.26], [1.75, 5.02, 9.53], [11.18, 2.15, 1.4], [6.91, 11.11, 11.09], [8.54, 4.27, 7.1]], "O": [[10.33, 4.61, 2.38], [4.27, 1.19, 8.0], [0.06, 11.16, 1.07], [5.97, 2.06, 10.39], [5.04, 8.31, 5.16], [9.28, 1.69, 0.08], [5.1, 7.56, 7.78], [4.87, 10.47, 9.62], [1.69, 4.59, 2.16], [8.78, 9.27, 8.12], [5.47, 6.11, 3.81], [1.28, 9.01, 5.34], [4.31, 11.05, 1.22], [0.28, 6.88, 1.66], [10.5, 1.46, 8.86], [8.78, 8.34, 2.05], [1.45, 6.5, 7.67], [0.36, 2.38, 4.35], [4.49, 1.25, 3.36], [10.3, 7.7, 6.4], [10.79, 9.81, 10.0], [7.01, 5.71, 5.95], [6.84, 2.45, 2.48], [4.23, 8.43, 2.76], [1.51, 0.12, 10.03], [6.1, 3.55, 8.1], [10.44, 5.0, 7.72], [3.34, 3.95, 0.08], [8.48, 9.0, 10.67], [5.71, 7.05, 10.3], [9.45, 4.07, 4.71], [9.32, 1.78, 3.32], [4.2, 5.38, 8.94], [8.14, 0.5, 9.17], [6.09, 10.43, 7.18], [6.47, 8.93, 1.04], [8.3, 3.02, 9.23], [3.36, 6.35, 1.25], [3.22, 7.65, 9.58], [7.59, 11.2, 2.14], [7.89, 6.63, 0.28], [4.06, 3.98, 2.69], [3.4, 10.15, 7.21], [10.46, 10.44, 5.94], [10.33, 7.41, 9.21], [4.41, 5.13, 6.07], [2.95, 6.81, 4.36], [0.23, 4.62, 0.04], [0.37, 5.64, 4.47], [2.49, 10.73, 3.32], [9.04, 6.47, 3.88], [7.25, 0.67, 4.56], [1.59, 1.26, 7.64], [1.74, 9.25, 0.53], [2.42, 1.61, 1.61], [10.44, 8.69, 3.95], [7.65, 6.23, 8.7], [7.85, 8.77, 4.56], [3.09, 3.45, 7.83], [1.44, 2.6, 9.91], [6.64, 4.58, 10.53], [2.97, 2.04, 5.64], [5.92, 3.59, 4.71], [9.45, 2.02, 6.09]], "Si": [[9.62, 8.83, 9.44], [3.26, 4.76, 1.46], [7.08, 6.1, 10.19], [4.44, 7.37, 3.97], [0.88, 1.34, 9.12], [4.7, 10.73, 8.0], [6.68, 3.26, 9.61], [4.56, 6.92, 9.14], [3.06, 1.95, 7.23], [7.74, 1.27, 3.12], [5.77, 5.14, 5.09], [7.87, 8.17, 0.74], [10.14, 5.3, 3.86], [0.31, 5.32, 1.46], [10.87, 8.92, 5.54], [8.96, 8.07, 3.61], [9.97, 2.51, 4.66], [9.12, 1.66, 9.72], [0.69, 10.29, 11.09], [3.37, 0.55, 2.39]]}}, "density": {"method": "The volume that VASP's r²SCAN+rVV10 gave after the learned potential's quench.", "known_error": "It was 4% from the measured density (root mean square) in 45 oxide glasses and dense films.", "g_per_cm3": 4.1}, "thermal_conductivity": {"method": "Calculated by the harmonic theory of Allen and Feldman, in r²SCAN+rVV10 without spin, by our plane-wave PAW DFT code. That relaxed the cell's atoms again at its volume, to 0.003 eV/Å, and found its force constants by perturbation theory, at 500 eV and Γ. They were interpolated to 4×4×4 wavevectors, with the long-ranged forces of the Born charges. A mode's diffusivity sums its couplings to the others by the heat flux, and we gave that sum's delta function a Gaussian's standard deviation of 1.3 meV, which is four spacings of the lower half of the modes. The modes have Bose–Einstein statistics, and the structure is frozen at every temperature. Anharmonicity, the long free paths of sound waves, any electrons' heat and a film's interfaces are left out.", "known_error": "It usually reads low, and it failed its check on films. For about 55 bulk oxide glasses at room temperature, it gave a median 0.8 of the measured value, and 0.65 to 1.1 for eight in ten. About a quarter of those were measured as diffusivities, which we multiplied by our own heat capacities. For 19 oxide and nitride films the median was 0.8 too, but that range was 0.5 to 1.6, and it predicted the changes between one laboratory's films no better than assuming none. In–Zn and In–Ga–Zn oxides read 0.45 to 0.75, and no oxide of Hf or Zr could be checked. Other temperatures are nearly unchecked, and the cold values can be much lower still, as Si₃N₄'s was at 100 K.", "cautions": ["Some of these results are doubtful; see the notes after them."], "at_300_k_w_per_m_k": 0.64, "along_x_y_and_z_at_300_k_w_per_m_k": [0.638, 0.664, 0.618], "by_temperature_w_per_m_k": {"100 K": 0.36, "150 K": 0.471, "200 K": 0.547, "250 K": 0.6, "300 K": 0.64, "400 K": 0.694, "500 K": 0.728, "600 K": 0.75}, "notes_on_the_results": {"cautions": ["In this cell, some interpolated modes away from Γ are imaginary, and are left out."]}}, "dielectric_response": {"method": "Perturbation theory in r²SCAN+rVV10 by our DFT code, on a shifted 2×2×2 mesh, with the ions' part from the harmonic modes at Γ. One soft mode can dominate that part in a cell.", "known_error": "These weren't themselves checked against measurements. In 356 oxide cells both constants were a median 2% above those of a method in VASP, whose static constant erred by about 25% against measured oxides. That one was 1.6 to 1.8 times too high for five of nine films with much La or Zr, and only 0.4 to 0.6 of the four highest measured constants, those of Nb₂O₅, SrTa₂O₆, LaLuO₃ and a bismuth borate.", "electronic_dielectric_constant": 3.02, "static_dielectric_constant": 12.1, "mean_born_charges_e": {"Al": 2.73, "La": 3.99, "O": -1.93, "Si": 3.19}}, "run_times": ["r²SCAN+rVV10 relaxation, perturbation theory with a field and Allen–Feldman sums in our DFT code (100 atoms): 489 s on 16 vCPUs (AMD EPYC)."]}